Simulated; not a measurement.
{"reaction": "InH2Cl → InH + HCl", "what": "Reductive elimination of H–Cl from chlorodihydridoindium, in the gas", "about": "Each species is calculated as one uncharged molecule in vacuum, in its lowest form found, whatever its form in a real solid, liquid or vapour. Molecules are chosen to fill series, and some have never been made.", "series": ["Reductive elimination of H–Cl from MH2Cl, in the gas", "Reductive elimination of H–X from InH2X, in the gas"], "method": {"program": "The DFT code, in Gaussian basis sets, with all electrons and scalar relativity (X2C).", "structures": "Shapes, conformers and spins were searched with the learned potential OrbMol-v2. The lowest few of each spin were then relaxed in PBE0-D3(BJ), which also gave the harmonic vibrations. That used x2c-TZVPPall on C and H, and the energies' basis on other atoms.", "energies": "Single points on those structures, each with a search for lower electronic states, in x2c-TZVPPall (quadruple zeta from K on) with added diffuse functions, and with no counterpoise correction. Open shells are unrestricted, and so is a singlet where that lowers it. Each species has the spin that is lowest in ωB97M-V, which is the main method. ωB97M(2) is a double hybrid.", "CCSD(T)": "On restricted Hartree–Fock orbitals, in x2c-TZVPPall, plus MP2's change on going to x2c-QZVPPall with added diffuse functions. Hf to Hg instead have cc-pwCVTZ-PP and cc-pwCVQZ-PP, with core potentials. The valence is correlated, with any shells just under it, and the rest is frozen. It isn't extrapolated to a complete basis.", "thermal_terms": "An ideal gas at 1 bar, of rigid rotors with PBE0-D3(BJ)'s unscaled harmonic vibrations. The entropy of modes under about 100 cm⁻¹ is damped by Grimme's formula. Only one conformer counts, so entropies and free energies of floppy molecules are rough. All the methods share these terms, and the spin–orbit shift.", "charges_and_bond_orders": "Intrinsic charges and spin populations come from the DFT code's own form of intrinsic atomic orbitals, and bond orders are Wiberg–Mayer indices in similar orbitals.", "spin_orbit_coupling": "Its shift is that of self-consistent two-component PBE0, in a triple-zeta basis with spin–orbit core potentials on heavy atoms. A light degenerate radical has its first-order lowering instead, and a free F, Cl or Br atom has its hydride's shift plus that lowering (an atom's from the DFT code's built-in PBE atom)."}, "check_against_measurements": "This reaction counts as unchecked, as the check had too few cases like it. On 16 measured enthalpies of reductive elimination (of H2, CH4, SiH4 or a halogen, mostly from groups 13 and 14), ωB97M-V is off by a mean of 11 kJ/mol (3.7%), and passes the marks that were set beforehand.", "check_of_the_search": "Of 139 random reactions that were searched again, with 2.5 times the effort and other random starts, 0 of 263 species and 2 of 32 saddles came out over 4 kJ/mol lower. The largest fall in a barrier was 41 kJ/mol (13%). The reaction enthalpies moved by a mean of 0.1 kJ/mol (0.04%). That leaves out 1 whose repeat hadn't ended.", "products_less_reactants": {"enthalpy_at_298_K_kJ_per_mol": {"ωB97M-V": 130.2, "PBE0-D3(BJ)": 128.6, "r²SCAN-D4": 139.2, "ωB97M(2)": 126.1, "CCSD(T)": 113.0}, "agreement": "The 5 values agree on its sign. They span 26 kJ/mol, or 20% of ωB97M-V's.", "its_parts_kJ_per_mol": {"ωB97M-V electronic energy": 132.4, "spin–orbit shift": 0.0, "PBE0-D3(BJ) zero-point energy": -6.9, "heating to 298 K": 4.7}, "PBE0-D3(BJ)_entropy_at_298_K_J_per_mol_K": 118, "ωB97M-V_Gibbs_energy_at_1_bar_kJ_per_mol": {"298 K": 95, "500 K": 71, "700 K": 48}, "D3(BJ)_dispersion's_part_of_PBE0's_value_kJ_per_mol": 3.3}, "barrier": {"path": "One step, in the reactant's spin, in which a hydrogen moves from the centre to the ligand, which leaves. No other mechanism was searched, and one may be faster.", "search": "It's the lowest found in 16 tries with the learned potential OrbMol-v2, refined in PBE0-D3(BJ). It was followed downhill to both sides in PBE0-D3(BJ) too.", "check_against_measurements": "This reaction counts as unchecked, as the check had too few cases like it. A check on 9 measured activation energies (of β-hydride elimination from alkyls of B, Al and Ga, and of the decay of SiH4, Si2H6 and GeH4) missed its marks, as only 5 gave a saddle in PBE0. With ωB97M-V added for such saddles, 9 of the same cases give one, and ωB97M-V is off by a mean of 10 kJ/mol (6.3%), and most on Si2H6, whose saddle lies under its products. Its changes between like molecules are 83% off, and too few are clear for a verdict.", "from_the_separate_reactants_to_the_saddle_without_tunnelling": {"enthalpy_at_298_K_kJ_per_mol": {"ωB97M-V": 192.9, "PBE0-D3(BJ)": 170.1, "r²SCAN-D4": 163.1, "ωB97M(2)": 193.9, "CCSD(T)": 180.7}, "agreement": "The 5 values agree on its sign. They span 31 kJ/mol, or 16% of ωB97M-V's.", "its_parts_kJ_per_mol": {"ωB97M-V electronic energy": 199.6, "spin–orbit shift": 0.0, "PBE0-D3(BJ) zero-point energy": -6.5, "heating to 298 K": -0.2}, "PBE0-D3(BJ)_entropy_at_298_K_J_per_mol_K": 7, "ωB97M-V_Gibbs_energy_at_1_bar_kJ_per_mol": {"298 K": 191, "500 K": 189, "700 K": 189}, "D3(BJ)_dispersion's_part_of_PBE0's_value_kJ_per_mol": -0.1}, "saddle_in_PBE0-D3(BJ)": {"imaginary_wavenumber_cm⁻¹": 973, "breaking": [{"bond": "In–H", "length_Å": 1.782, "order": 0.67}, {"bond": "In–Cl", "length_Å": 2.733, "order": 0.65}], "forming": [{"bond": "Cl–H", "length_Å": 1.734, "order": 0.28}], "moving_hydrogen's_intrinsic_charge_e": 0.07, "centre's_intrinsic_charge_e": 0.51, "atoms_Å": "In 0.000 0.000 0.000; H 0.386 -1.512 -0.757; H -0.543 0.966 1.395; Cl -0.821 -0.256 2.595"}}, "rates": {"method": "Transition-state theory for this one path, with no tunnelling or recrossing. It's capped where the step or its reverse would outrun the collisions of hard spheres 5 Å across. It's the forward rate alone, in the high-pressure limit, so a small molecule at a reactor's pressure can be far slower, and a surface far faster. The rates aren't checked against measurements, and an error of 10 kJ/mol changes one 8-fold at 300 °C. The methods share their entropies, whose error can be tenfold too, and isn't in the spread.", "200 °C": {"log10_of_the_rate_per_s": {"ωB97M-V": -7.9, "PBE0-D3(BJ)": -5.4, "r²SCAN-D4": -4.6, "ωB97M(2)": -8.1, "CCSD(T)": -6.6}, "spread_across_methods_in_powers_of_ten": 3.4, "in_ωB97M-V": {"set_by": "the saddle", "ΔH_kJ_per_mol": 192, "log10_of_the_prefactor_of_exp(−ΔH/RT)_per_s": 13.3}}, "300 °C": {"log10_of_the_rate_per_s": {"ωB97M-V": -4.2, "PBE0-D3(BJ)": -2.1, "r²SCAN-D4": -1.4, "ωB97M(2)": -4.3, "CCSD(T)": -3.0}, "spread_across_methods_in_powers_of_ten": 2.8, "in_ωB97M-V": {"set_by": "the saddle", "ΔH_kJ_per_mol": 191, "log10_of_the_prefactor_of_exp(−ΔH/RT)_per_s": 13.3}}, "400 °C": {"log10_of_the_rate_per_s": {"ωB97M-V": -1.5, "PBE0-D3(BJ)": 0.3, "r²SCAN-D4": 0.8, "ωB97M(2)": -1.6, "CCSD(T)": -0.6}, "spread_across_methods_in_powers_of_ten": 2.4, "in_ωB97M-V": {"set_by": "the saddle", "ΔH_kJ_per_mol": 191, "log10_of_the_prefactor_of_exp(−ΔH/RT)_per_s": 13.3}}}, "species": [{"species": "InH2Cl", "name": "chlorodihydridoindium", "formula": "H2ClIn", "spin": "singlet", "starts_relaxed": {"by the learned potential": 16, "by DFT, until clearly higher": 3}, "in_PBE0-D3(BJ)": {"bonds_to_the_centre": [{"ligand": "H", "count": 2, "distances_Å": {"In–H": 1.706}, "bond_order": 0.91, "relaxed_force_constant_N_per_m": 203, "ligand's_intrinsic_charge_e": -0.17}, {"ligand": "Cl", "count": 1, "distances_Å": {"In–Cl": 2.345}, "bond_order": 0.9, "relaxed_force_constant_N_per_m": 194, "ligand's_intrinsic_charge_e": -0.42}], "angles_degrees": {"Cl–In–H": [112], "H–In–H": [135]}, "centre's_charge_e": {"intrinsic": 0.76, "Bader": 1.26}, "dipole_moment_D": 2.86, "highest_filled_level_eV": -8.23, "orbital_gap_eV": 6.22, "zero_point_energy_kJ_per_mol": 33.5, "entropy_at_298_K_J_per_mol_K": 276, "strongest_harmonic_infrared_bands_[cm⁻¹,km/mol]": [[347, 78], [542, 96], [572, 142], [1867, 53], [1878, 217]], "atoms_Å": "In 0.000 0.000 0.000; H 0.416 -1.209 -1.130; H -0.088 1.703 -0.028; Cl -0.590 -0.892 2.087"}}, {"species": "InH", "name": "indium monohydride", "formula": "HIn", "spin": "singlet", "spins_tried": ["singlet", "triplet"], "starts_relaxed": {"by the learned potential": 14, "by DFT, until clearly higher": 2}, "in_PBE0-D3(BJ)": {"bonds_to_the_centre": [{"ligand": "H", "count": 1, "distances_Å": {"In–H": 1.851}, "bond_order": 0.94, "relaxed_force_constant_N_per_m": 124, "ligand's_intrinsic_charge_e": -0.24}], "centre's_charge_e": {"intrinsic": 0.24, "Bader": 0.5}, "dipole_moment_D": 0.8, "highest_filled_level_eV": -5.7, "orbital_gap_eV": 3.95, "zero_point_energy_kJ_per_mol": 8.7, "entropy_at_298_K_J_per_mol_K": 208, "strongest_harmonic_infrared_bands_[cm⁻¹,km/mol]": [[1454, 933]], "atoms_Å": "In 0.000 0.000 0.000; H -0.971 0.899 1.295"}}, {"species": "HCl", "name": "hydrogen chloride", "formula": "HCl", "smiles": "Cl", "spin": "singlet"}], "run_times": ["search over shapes, conformers and spins, with the learned potential OrbMol-v2, 3 runs (2 to 4 atoms): 8 to 16 s each on 4 vCPUs (AMD EPYC).", "PBE0-D3(BJ) relaxations and vibrations, in the DFT code, 3 runs (2 to 4 atoms): 4 to 99 s each on 4 vCPUs (AMD EPYC).", "single points in four functionals, with PBE0's charges and bond orders, in the DFT code, 4 runs (2 to 4 atoms): 8 to 36 s each on 4 vCPUs (AMD EPYC).", "PBE0 single points without and with spin–orbit coupling, in the DFT code, 4 runs (2 to 4 atoms): 3 to 10 s each on 4 vCPUs (AMD EPYC).", "CCSD(T) in a triple-zeta basis, and MP2 in a quadruple-zeta one, in the DFT code, 4 runs (2 to 4 atoms): 3 to 15 s each on 4 vCPUs (AMD EPYC).", "search for the saddle point, with the learned potential OrbMol-v2 (4 atoms): 43 s on 4 vCPUs (AMD EPYC).", "PBE0-D3(BJ) saddle search and vibrations, in the DFT code (4 atoms): 110 s on 4 vCPUs (AMD EPYC)."]}